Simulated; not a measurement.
{"formula": "In2GaI3", "space_group": "Immm", "property": "relaxed structure and formation energy", "method": {"name": "r²SCAN+rVV10", "program": "our DFT code"}, "notes": ["A learned potential took the relaxation's first steps, and DFT finished it. No distortion of lower symmetry was looked for, except any that an order of spins or orbitals brings, so the crystal may be unstable against one.", "The values with spin–orbit coupling rest on a further run, with no atom moved. All the others leave it out. In our tests on six compounds, our DFT code and VASP differed by 0.01 eV per atom on average in the coupling's effect on the formation energy.", "The hull is built from a list of measured and predicted phases of these elements, in the same method. Most of those were relaxed by a learned potential and then loosely by DFT, which in a few left the potential's cell as it was.", "A label such as I1 counts that element's sites, in the structure's order.", "The formation energy is relative to fcc In, α-Ga and solid I₂.", "Our list of phases has no other structure of this formula, so none was compared.", "The gap of a halide in r²SCAN+rVV10 is typically 25 to 35% too narrow, by our tests."], "structure": {"cell": {"a": 4.725, "b": 6.764, "c": 14.477}, "sites": [["In", "4i", 0, 0, 0.3309], ["Ga", "2a", 0, 0, 0], ["I", "2d", 0.5, 0, 0.5], ["I", "4j", 0.5, 0, 0.1552]], "relaxed_in": "r²SCAN+rVV10", "before_relaxation": {"source": "a calculated one from the Alexandria database", "space_group": "Immm", "cell": {"a": 4.838, "b": 6.895, "c": 14.71}, "sites": [["In", "4i", 0, 0, 0.3316], ["Ga", "2a", 0, 0, 0], ["I", "2d", 0.5, 0, 0.5], ["I", "4j", 0.5, 0, 0.1557]]}}, "values": {"formation_energy_eV_per_atom": -0.393, "energy_above_hull_meV_per_atom": 94, "cohesive_energy_eV_per_atom": 2.51, "band_gap_eV": 1.18, "gap_is_direct": false, "least_direct_gap_eV": 1.24, "density_g_per_cm3": 4.88, "volume_Å3_per_atom": 38.55, "magnetic_order": "none", "formation_energy_with_spin_orbit_eV_per_atom": -0.378, "band_gap_with_spin_orbit_eV": 1.13, "least_direct_gap_with_spin_orbit_eV": 1.19, "dimensions_of_bonding": 3, "is_polar": false, "nearest_neighbours_Å": {"Ga–I": 3.26, "In–I": 3.39}, "neighbours": {"In": "6 I (2 at 3.39, 2 at 3.40 and 2 at 3.47 Å) [InI₆ octahedron, angles 86 to 93°]", "Ga": "6 I (4 at 3.26 and 2 at 3.38 Å) [GaI₆ octahedron]", "I1": "2 Ga at 3.38 Å and 4 In at 3.40 Å", "I2": "2 Ga at 3.26 Å and 4 In (2 at 3.39 and 2 at 3.47 Å)"}, "lowest_mixture_of_other_formulas": [{"formula": "InI", "space_group": "Cmcm", "share_of_atoms": 0.5, "formation_energy_eV_per_atom": -0.522, "structure_is_from": "the Materials Project"}, {"formula": "InGaI3", "space_group": "P2_1/c", "share_of_atoms": 0.417, "formation_energy_eV_per_atom": -0.542, "structure_is_from": "OQMD"}, {"formula": "Ga", "share_of_atoms": 0.083}], "energy_above_that_mixture_meV_per_atom": 94}, "notes_on_the_results": {"notes": ["Through its 6 I, In shares edges with 7 In and 5 Ga, and corners with 4 In (In–I–In 173 to 180°) and 2 Ga. Through its 6 I, Ga shares edges with 10 In and 2 Ga, and corners with 4 In and 2 Ga (Ga–I–Ga 180°).", "No moments survive from a start with parallel spins.", "The band gap is indirect, from the zone-boundary point k = (0, 0.5, 0.5) to the zone-boundary point k = (0.5, 0.5, 0). The least direct gap lies at the zone-boundary point k = (0.5, 0.5, 0). Here k is in the reciprocal axes of the conventional cell."], "on_the_method": {"known_error": "On compounds with a large volume per atom in our tests, it missed measured formation enthalpies by 0.06 eV per atom and volumes by 1.7% on average. Its competing phases and elements may have used any of our builds. Put on one zero, their energies agreed within 0.13 meV per atom in nine of ten, but about one magnetic run in fifty ended in another state."}}, "run_times": {"relaxation_and_ground_state": ["The learned potential PET-MAD, first guess at the structure, which DFT may not use (6 atoms): 20 s on 4 vCPUs (AMD EPYC).", "Our DFT code, r²SCAN+rVV10 single point, 2 runs (6 atoms): 6 s (24 k-points) and 20 s (48 k-points, spin-polarised) on 4 vCPUs (Intel Xeon).", "Our DFT code, r²SCAN+rVV10 relaxation (6 atoms, 48 k-points, 6 steps): 21 s on 4 vCPUs (Intel Xeon).", "Our DFT code, r²SCAN+rVV10 relaxation (6 atoms, 200 k-points, 4 steps): 8 s on 16 vCPUs (Intel Xeon).", "Our DFT code, r²SCAN+rVV10 single point with band energies, 2 runs (6 atoms, 48 k-points): 12 s (bands at 33 k-points) and 20 s (bands at 63 k-points) on 4 vCPUs (Intel Xeon).", "Our DFT code, r²SCAN+rVV10+SOC single point with band energies (6 atoms, 24 k-points, bands at 9 k-points): 15 s on 4 vCPUs (Intel Xeon).", "Together these used 9.7 vCPU-minutes."]}}